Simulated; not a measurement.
{"material": "amorphous Ta₀.₆Zr₀.₄O₂.₃ on GaN", "family": "amorphous insulators on GaN and silicon carbide", "design": {"channel": "GaN", "host": "Ta", "guest": "Zr", "share": 0.4, "nitrogen": 0}, "what": "one periodic stack of amorphous Ta₀.₆Zr₀.₄O₂.₃ and GaN(0001), with two interfaces", "formula": "Ga120Ta18Zr12H18N120O78", "method": "Quenched from the melt with the learned potential PET-MAD, and partly relaxed in r²SCAN with the channel's inner planes held. The barriers use this stack's line-up, HSE06 edges for the channel, and dielectric-dependent PBE0 edges for the vibrating glass. The channel is two mirrored halves, whose backs are capped with hydrogen and face each other across a gap.", "check_against_measurements": {"summary": "Barriers for holes were compared with 18 photoemission values from three groups, mostly of simple oxides on GaN. A change of insulator within one group's values was 0.63 eV off, against 1.03 eV for predicting no change, but among the metal oxides alone it was hardly better than predicting no change. Barriers for electrons failed the same check (1.6 eV off, no better than no change), and oxynitrides, the interface's own dipole and the other properties are unchecked.", "properties": {"barrier for holes": {"bar": "missed, with an error in a change of 0.63 eV, where 0.5 was allowed and predicting no change gives 1.03", "least_change_taken_as_resolved": "0.65 eV"}}, "failed": {"barrier for electrons": "an error in a change of 1.63 eV, against a bar of 0.50 and 1.60 for predicting no change"}}, "known_limit": "Against 12 measured cases on GaN and SiC, ten of this method's conduction edges were within about 0.8 eV, as often high as low. MgO's was about 3 eV too low, and that of an oxide of Al and Ti 1.5 eV too high. So a change in the barrier for electrons between insulators was no better than predicting none.", "caveats": ["By our own rule, a cell is partly crystallised if its cations' strongest Bragg peak is over half a perfect crystal's. Glassy ones have 0.15 to 0.4 of it, and some lie between.", "The hybrid's gaps of these glasses can miss those of real films by about 2 eV either way. Silica's is 9.9 eV against a measured 8.9 (Afanas'ev and Stesmans, 2000), and MgO's barriers on GaN are 2.3 eV for holes and 0.1 for electrons, against a measured 1.2 and 2.8 (Supardan and colleagues, 2019)."], "against_photoemission": "This very pair wasn't compared. In the check's Ta₂O₅ on GaN, the insulator's conduction edge over the channel's valence edge is 0.78 eV above one group's measured value, and the barrier for holes is 0.44 eV above one group's measured value. This design may miss by another amount.", "quench_ps": 13.8, "partly_crystallised": false, "strongest_bragg_peak_of_the_cations": 0.385, "barriers_ev": {"electrons": 1.314, "holes": 1.018}, "r2scan_gap_at_one_k_point_ev": 2.405, "largest_force_left_ev_angstrom": 0.05, "structure_from_learned_potential": {"lattice_angstrom": [[9.567, 5.524, 0.0], [-9.567, 5.524, 0.0], [0.0, 0.0, 45.543]], "sites_fractional": [["Ga", 0.9944, 0.4982, 0.6157], ["Ga", 0.1643, 0.8357, 0.6161], ["Ga", 0.998, 0.0004, 0.6173], ["Ga", 0.1667, 0.3386, 0.6179], ["Ga", 0.3353, 0.6662, 0.6159], ["Ga", 0.3333, 0.1662, 0.6149], ["Ga", 0.4972, 0.4978, 0.6169], ["Ga", 0.6689, 0.8369, 0.6133], ["Ga", 0.4986, 0.0007, 0.6142], ["Ga", 0.6658, 0.3352, 0.6152], ["Ga", 0.8334, 0.6674, 0.6163], ["Ga", 0.8349, 0.1668, 0.6166], ["N", 0.1662, 0.6673, 0.6039], ["N", 0.3314, 0.9989, 0.6011], ["N", 0.1659, 0.1696, 0.6038], ["N", 0.3332, 0.5004, 0.6019], ["N", 0.4984, 0.8339, 0.6009], ["N", 0.4985, 0.3334, 0.6013], ["N", 0.665, 0.6655, 0.603], ["N", 0.8358, 0.0025, 0.6011], ["N", 0.6667, 0.1674, 0.6026], ["N", 0.8311, 0.5016, 0.6011], ["N", 0.9985, 0.834, 0.6017], ["N", 0.0009, 0.3352, 0.6017], ["Ga", 0.1666, 0.6667, 0.5598], ["Ga", 0.3329, 0.9997, 0.5586], ["Ga", 0.1661, 0.1673, 0.56], ["Ga", 0.3332, 0.4996, 0.5593], ["Ga", 0.4994, 0.8331, 0.5585], ["Ga", 0.4999, 0.3336, 0.5589], ["Ga", 0.6664, 0.6657, 0.5594], ["Ga", 0.8345, 0.001, 0.5588], ["Ga", 0.6673, 0.1671, 0.5593], ["Ga", 0.8332, 0.5004, 0.5588], ["Ga", 0.9996, 0.8334, 0.5592], ["Ga", 0.0006, 0.3336, 0.5593], ["N", 0.0, 0.5, 0.545], ["N", 0.1667, 0.8333, 0.545], ["N", 0.0, 0.0, 0.545], ["N", 0.1667, 0.3333, 0.545], ["N", 0.3333, 0.6667, 0.545], ["N", 0.3333, 0.1667, 0.545], ["N", 0.5, 0.5, 0.545], ["N", 0.6667, 0.8333, 0.545], ["N", 0.5, 0.0, 0.545], ["N", 0.6667, 0.3333, 0.545], ["N", 0.8333, 0.6667, 0.545], ["N", 0.8333, 0.1667, 0.545], ["Ga", 0.0, 0.5, 0.502], ["Ga", 0.1667, 0.8333, 0.502], ["Ga", 0.0, 0.0, 0.502], ["Ga", 0.1667, 0.3333, 0.502], ["Ga", 0.3333, 0.6667, 0.502], ["Ga", 0.3333, 0.1667, 0.502], ["Ga", 0.5, 0.5, 0.502], ["Ga", 0.6667, 0.8333, 0.502], ["Ga", 0.5, 0.0, 0.502], ["Ga", 0.6667, 0.3333, 0.502], ["Ga", 0.8333, 0.6667, 0.502], ["Ga", 0.8333, 0.1667, 0.502], ["N", 0.1667, 0.6667, 0.488], ["N", 0.3333, 1.0, 0.488], ["N", 0.1667, 0.1667, 0.488], ["N", 0.3333, 0.5, 0.488], ["N", 0.5, 0.8333, 0.488], ["N", 0.5, 0.3333, 0.488], ["N", 0.6667, 0.6667, 0.488], ["N", 0.8333, 1.0, 0.488], ["N", 0.6667, 0.1667, 0.488], ["N", 0.8333, 0.5, 0.488], ["N", 0.0, 0.8333, 0.488], ["N", 1.0, 0.3333, 0.488], ["Ga", 0.1667, 0.6667, 0.445], ["Ga", 0.3333, 1.0, 0.445], ["Ga", 0.1667, 0.1667, 0.445], ["Ga", 0.3333, 0.5, 0.445], ["Ga", 0.5, 0.8333, 0.445], ["Ga", 0.5, 0.3333, 0.445], ["Ga", 0.6667, 0.6667, 0.445], ["Ga", 0.8333, 1.0, 0.445], ["Ga", 0.6667, 0.1667, 0.445], ["Ga", 0.8333, 0.5, 0.445], ["Ga", 0.0, 0.8333, 0.445], ["Ga", 1.0, 0.3333, 0.445], ["N", 0.0, 0.5, 0.4309], ["N", 0.1667, 0.8333, 0.4309], ["N", 0.0, 0.0, 0.4309], ["N", 0.1667, 0.3333, 0.4309], ["N", 0.3333, 0.6667, 0.4309], ["N", 0.3333, 0.1667, 0.4309], ["N", 0.5, 0.5, 0.4309], ["N", 0.6667, 0.8333, 0.4309], ["N", 0.5, 0.0, 0.4309], ["N", 0.6667, 0.3333, 0.4309], ["N", 0.8333, 0.6667, 0.4309], ["N", 0.8333, 0.1667, 0.4309], ["Ga", 0.0, 0.5, 0.388], ["Ga", 0.1667, 0.8333, 0.388], ["Ga", 0.0, 0.0, 0.388], ["Ga", 0.1667, 0.3333, 0.388], ["Ga", 0.3333, 0.6667, 0.388], ["Ga", 0.3333, 0.1667, 0.388], ["Ga", 0.5, 0.5, 0.388], ["Ga", 0.6667, 0.8333, 0.388], ["Ga", 0.5, 0.0, 0.388], ["Ga", 0.6667, 0.3333, 0.388], ["Ga", 0.8333, 0.6667, 0.388], ["Ga", 0.8333, 0.1667, 0.388], ["N", 0.1667, 0.6667, 0.3739], ["N", 0.3333, 1.0, 0.3739], ["N", 0.1667, 0.1667, 0.3739], ["N", 0.3333, 0.5, 0.3739], ["N", 0.5, 0.8333, 0.3739], ["N", 0.5, 0.3333, 0.3739], ["N", 0.6667, 0.6667, 0.3739], ["N", 0.8333, 1.0, 0.3739], ["N", 0.6667, 0.1667, 0.3739], ["N", 0.8333, 0.5, 0.3739], ["N", 0.0, 0.8333, 0.3739], ["N", 1.0, 0.3333, 0.3739], ["H", 0.3333, 1.0, 0.3515], ["H", 0.1667, 0.1667, 0.3515], ["H", 0.3333, 0.5, 0.3515], ["H", 0.5, 0.8333, 0.3515], ["H", 0.6667, 0.6667, 0.3515], ["H", 0.6667, 0.1667, 0.3515], ["H", 0.8333, 0.5, 0.3515], ["H", 0.0, 0.8333, 0.3515], ["H", 1.0, 0.3333, 0.3515], ["Ga", 0.0019, 0.5022, 0.0022], ["Ga", 0.1692, 0.8351, 0.0009], ["Ga", 0.004, 0.0032, 1.0], ["Ga", 0.1689, 0.3355, 0.0009], ["Ga", 0.336, 0.6703, 0.0015], ["Ga", 0.3377, 0.1699, 0.0013], ["Ga", 0.503, 0.5029, 0.002], ["Ga", 0.6691, 0.8399, 0.0003], ["Ga", 0.5041, 0.0065, 0.9978], ["Ga", 0.6723, 0.3365, 0.001], ["Ga", 0.8311, 0.6659, 0.9971], ["Ga", 0.8362, 0.1722, 0.9987], ["N", 0.169, 0.6697, 0.0144], ["N", 0.3371, 0.0019, 0.0142], ["N", 0.1703, 0.1694, 0.0143], ["N", 0.3351, 0.5026, 0.0153], ["N", 0.5012, 0.8392, 0.0138], ["N", 0.5039, 0.336, 0.0145], ["N", 0.6698, 0.6726, 0.0135], ["N", 0.8395, 0.0063, 0.0135], ["N", 0.6693, 0.1682, 0.0143], ["N", 0.8353, 0.5054, 0.0144], ["N", 0.9984, 0.832, 0.0129], ["N", 0.0023, 0.3341, 0.0145], ["Ga", 0.1672, 0.6672, 0.0573], ["Ga", 0.3348, 0.0001, 0.0569], ["Ga", 0.1671, 0.1669, 0.0571], ["Ga", 0.3333, 0.5, 0.0575], ["Ga", 0.5004, 0.8348, 0.0567], ["Ga", 0.5006, 0.3335, 0.0573], ["Ga", 0.668, 0.668, 0.0566], ["Ga", 0.8346, 0.0015, 0.0565], ["Ga", 0.6669, 0.1663, 0.0568], ["Ga", 0.8332, 0.5012, 0.057], ["Ga", 0.999, 0.8325, 0.0563], ["Ga", 0.9999, 0.3326, 0.0571], ["N", 0.0, 0.5, 0.0711], ["N", 0.1667, 0.8333, 0.0711], ["N", 0.0, 0.0, 0.0711], ["N", 0.1667, 0.3333, 0.0711], ["N", 0.3333, 0.6667, 0.0711], ["N", 0.3333, 0.1667, 0.0711], ["N", 0.5, 0.5, 0.0711], ["N", 0.6667, 0.8333, 0.0711], ["N", 0.5, 0.0, 0.0711], ["N", 0.6667, 0.3333, 0.0711], ["N", 0.8333, 0.6667, 0.0711], ["N", 0.8333, 0.1667, 0.0711], ["Ga", 0.0, 0.5, 0.1141], ["Ga", 0.1667, 0.8333, 0.1141], ["Ga", 0.0, 0.0, 0.1141], ["Ga", 0.1667, 0.3333, 0.1141], ["Ga", 0.3333, 0.6667, 0.1141], ["Ga", 0.3333, 0.1667, 0.1141], ["Ga", 0.5, 0.5, 0.1141], ["Ga", 0.6667, 0.8333, 0.1141], ["Ga", 0.5, 0.0, 0.1141], ["Ga", 0.6667, 0.3333, 0.1141], ["Ga", 0.8333, 0.6667, 0.1141], ["Ga", 0.8333, 0.1667, 0.1141], ["N", 0.1667, 0.6667, 0.1281], ["N", 0.3333, 1.0, 0.1281], ["N", 0.1667, 0.1667, 0.1281], ["N", 0.3333, 0.5, 0.1281], ["N", 0.5, 0.8333, 0.1281], ["N", 0.5, 0.3333, 0.1281], ["N", 0.6667, 0.6667, 0.1281], ["N", 0.8333, 1.0, 0.1281], ["N", 0.6667, 0.1667, 0.1281], ["N", 0.8333, 0.5, 0.1281], ["N", 0.0, 0.8333, 0.1281], ["N", 1.0, 0.3333, 0.1281], ["Ga", 0.1667, 0.6667, 0.1711], ["Ga", 0.3333, 1.0, 0.1711], ["Ga", 0.1667, 0.1667, 0.1711], ["Ga", 0.3333, 0.5, 0.1711], ["Ga", 0.5, 0.8333, 0.1711], ["Ga", 0.5, 0.3333, 0.1711], ["Ga", 0.6667, 0.6667, 0.1711], ["Ga", 0.8333, 1.0, 0.1711], ["Ga", 0.6667, 0.1667, 0.1711], ["Ga", 0.8333, 0.5, 0.1711], ["Ga", 0.0, 0.8333, 0.1711], ["Ga", 1.0, 0.3333, 0.1711], ["N", 0.0, 0.5, 0.1851], ["N", 0.1667, 0.8333, 0.1851], ["N", 0.0, 0.0, 0.1851], ["N", 0.1667, 0.3333, 0.1851], ["N", 0.3333, 0.6667, 0.1851], ["N", 0.3333, 0.1667, 0.1851], ["N", 0.5, 0.5, 0.1851], ["N", 0.6667, 0.8333, 0.1851], ["N", 0.5, 0.0, 0.1851], ["N", 0.6667, 0.3333, 0.1851], ["N", 0.8333, 0.6667, 0.1851], ["N", 0.8333, 0.1667, 0.1851], ["Ga", 0.0, 0.5, 0.2281], ["Ga", 0.1667, 0.8333, 0.2281], ["Ga", 0.0, 0.0, 0.2281], ["Ga", 0.1667, 0.3333, 0.2281], ["Ga", 0.3333, 0.6667, 0.2281], ["Ga", 0.3333, 0.1667, 0.2281], ["Ga", 0.5, 0.5, 0.2281], ["Ga", 0.6667, 0.8333, 0.2281], ["Ga", 0.5, 0.0, 0.2281], ["Ga", 0.6667, 0.3333, 0.2281], ["Ga", 0.8333, 0.6667, 0.2281], ["Ga", 0.8333, 0.1667, 0.2281], ["N", 0.1667, 0.6667, 0.2422], ["N", 0.3333, 1.0, 0.2422], ["N", 0.1667, 0.1667, 0.2422], ["N", 0.3333, 0.5, 0.2422], ["N", 0.5, 0.8333, 0.2422], ["N", 0.5, 0.3333, 0.2422], ["N", 0.6667, 0.6667, 0.2422], ["N", 0.8333, 1.0, 0.2422], ["N", 0.6667, 0.1667, 0.2422], ["N", 0.8333, 0.5, 0.2422], ["N", 0.0, 0.8333, 0.2422], ["N", 1.0, 0.3333, 0.2422], ["H", 0.3333, 1.0, 0.2646], ["H", 0.1667, 0.1667, 0.2646], ["H", 0.3333, 0.5, 0.2646], ["H", 0.5, 0.8333, 0.2646], ["H", 0.6667, 0.6667, 0.2646], ["H", 0.6667, 0.1667, 0.2646], ["H", 0.8333, 0.5, 0.2646], ["H", 0.0, 0.8333, 0.2646], ["H", 1.0, 0.3333, 0.2646], ["O", 0.3456, 0.1558, 0.9604], ["O", 0.0144, 0.956, 0.8544], ["Ta", 0.1565, 0.2973, 0.7491], ["O", 0.66, 0.8627, 0.6529], ["O", 0.2345, 0.7468, 0.8119], ["O", 0.3268, 0.2249, 0.8447], ["O", 0.5286, 0.0421, 0.9568], ["O", 0.8461, 0.4954, 0.9143], ["Zr", 0.5276, 0.2178, 0.9331], ["O", 0.8571, 0.1771, 0.6558], ["O", 0.8153, 0.8104, 0.7127], ["O", 0.3255, 0.1127, 0.9065], ["O", 0.285, 0.3421, 0.7877], ["Zr", 0.3236, 0.4999, 0.6899], ["O", 0.7024, 0.4078, 0.8557], ["O", 0.2076, 0.6394, 0.7624], ["O", 0.4487, 0.1508, 0.7042], ["O", 0.7097, 0.8783, 0.8635], ["O", 0.6747, 0.89, 0.9619], ["O", 0.4906, 0.5009, 0.9615], ["O", 0.3641, 0.1308, 0.7854], ["O", 0.9081, 0.0862, 0.8218], ["O", 0.9914, 0.4876, 0.9626], ["Zr", 0.9705, 0.8346, 0.6841], ["Ta", 0.8882, 0.935, 0.7985], ["O", 0.3504, 0.9145, 0.7555], ["O", 0.6229, 0.6779, 0.9139], ["O", 0.801, 0.9344, 0.7632], ["O", 0.5691, 0.4016, 0.9149], ["O", 0.3614, 0.154, 0.6549], ["Zr", 0.1742, 0.519, 0.8765], ["O", 0.0838, 0.9033, 0.9046], ["O", 0.8439, 0.364, 0.7053], ["Ta", 0.2082, 0.0867, 0.8721], ["O", 0.3505, 0.8388, 0.7], ["O", 0.4689, 0.464, 0.6569], ["O", 0.34, 0.6564, 0.9609], ["O", 0.3745, 0.6731, 0.6565], ["O", 0.0626, 0.9609, 0.7902], ["Ta", 0.4889, 0.3258, 0.6828], ["O", 0.9508, 0.4746, 0.6553], ["O", 0.0332, 0.4008, 0.9081], ["O", 0.9872, 0.9744, 0.657], ["O", 0.3344, 0.5248, 0.9025], ["Zr", 0.7024, 0.5715, 0.8374], ["O", 0.8817, 0.2244, 0.8614], ["Zr", 0.7003, 0.2329, 0.86], ["O", 0.114, 0.1756, 0.8856], ["Zr", 0.9049, 0.0582, 0.8716], ["O", 0.1203, 0.663, 0.8759], ["O", 0.7608, 0.2404, 0.8167], ["O", 0.5416, 0.8752, 0.9073], ["O", 0.1601, 0.546, 0.6997], ["O", 0.6531, 0.9599, 0.7089], ["O", 0.2911, 0.4696, 0.7354], ["Ta", 0.3295, 0.9913, 0.6817], ["O", 0.8025, 0.652, 0.9567], ["O", 0.0361, 0.2523, 0.717], ["O", 0.2257, 0.9288, 0.8537], ["O", 0.967, 0.4612, 0.7939], ["Ta", 0.3861, 0.7963, 0.7772], ["O", 0.1912, 0.3546, 0.9602], ["O", 0.8482, 0.666, 0.6572], ["O", 0.0448, 0.0172, 0.9599], ["O", 0.515, 0.0665, 0.8598], ["O", 0.65, 0.4588, 0.7039], ["Ta", 0.1775, 0.9965, 0.9398], ["O", 0.6588, 0.3578, 0.6554], ["Ta", 0.8189, 0.4891, 0.6836], ["O", 0.3436, 0.3308, 0.7011], ["O", 0.6793, 0.3378, 0.9609], ["Ta", 0.9478, 0.2899, 0.8152], ["Ta", 0.394, 0.2876, 0.8058], ["O", 0.4905, 0.8995, 0.8099], ["Zr", 0.0201, 0.7667, 0.8679], ["O", 0.5758, 0.4373, 0.8054], ["Ta", 0.8863, 0.3678, 0.9333], ["Ta", 0.5562, 0.7323, 0.881], ["Zr", 0.3785, 0.879, 0.8465], ["Ta", 0.3432, 0.5078, 0.9436], ["O", 0.3794, 0.7093, 0.8634], ["O", 0.1841, 0.8575, 0.9602], ["O", 0.1685, 0.3761, 0.6581], ["Zr", 0.9808, 0.3244, 0.6819], ["O", 0.8298, 0.0429, 0.9115], ["O", 0.4741, 0.9755, 0.6559], ["O", 0.7759, 0.7598, 0.8126], ["O", 0.5525, 0.5905, 0.8558], ["O", 0.1682, 0.866, 0.6567], ["Ta", 0.6742, 0.8327, 0.7306], ["Zr", 0.1626, 0.6998, 0.7218], ["O", 0.0181, 0.2633, 0.7788], ["O", 0.1705, 0.9209, 0.7114], ["Ta", 0.5174, 0.8381, 0.6768], ["O", 0.8283, 0.1925, 0.9581], ["O", 0.5167, 0.6934, 0.7035], ["Zr", 0.205, 0.9901, 0.7584], ["O", 0.9708, 0.6515, 0.7041], ["O", 0.6896, 0.2026, 0.9108], ["O", 0.9506, 0.6705, 0.8258], ["O", 0.5206, 0.7642, 0.7595], ["Ta", 0.6706, 0.007, 0.9337], ["O", 0.182, 0.1421, 0.7436], ["Ta", 0.0557, 0.6507, 0.7943], ["O", 0.1078, 0.4204, 0.8384], ["O", 0.8166, 0.6689, 0.8808], ["O", 0.0574, 0.7535, 0.7608], ["Ta", 0.727, 0.5783, 0.9196]]}, "structure_after_r2scan": {"lattice_angstrom": [[9.567, 5.524, 0.0], [-9.567, 5.524, 0.0], [0.0, 0.0, 45.543]], "sites_fractional": [["Ga", 0.9922, 0.4954, 0.6159], ["Ga", 0.162, 0.8334, 0.616], ["Ga", 0.9959, 0.9975, 0.6174], ["Ga", 0.1644, 0.3357, 0.618], ["Ga", 0.3334, 0.6635, 0.6161], ["Ga", 0.3316, 0.1635, 0.615], ["Ga", 0.4945, 0.4944, 0.6173], ["Ga", 0.6665, 0.8347, 0.6138], ["Ga", 0.4962, 0.9976, 0.6147], ["Ga", 0.6636, 0.3328, 0.6152], ["Ga", 0.8311, 0.6648, 0.6162], ["Ga", 0.8325, 0.1642, 0.6165], ["N", 0.1643, 0.6648, 0.604], ["N", 0.3299, 0.9965, 0.6011], ["N", 0.1642, 0.167, 0.6039], ["N", 0.3311, 0.4978, 0.6021], ["N", 0.4963, 0.8316, 0.6011], ["N", 0.4965, 0.331, 0.6013], ["N", 0.6624, 0.6632, 0.6032], ["N", 0.8336, 0.9998, 0.6013], ["N", 0.6642, 0.1648, 0.6027], ["N", 0.8292, 0.4993, 0.6011], ["N", 0.9963, 0.8315, 0.6017], ["N", 0.9988, 0.3328, 0.6018], ["Ga", 0.1664, 0.6664, 0.5599], ["Ga", 0.3328, 0.9995, 0.5587], ["Ga", 0.1659, 0.1671, 0.56], ["Ga", 0.3329, 0.4992, 0.5594], ["Ga", 0.4992, 0.833, 0.5586], ["Ga", 0.4997, 0.3334, 0.559], ["Ga", 0.666, 0.6655, 0.5596], ["Ga", 0.8342, 0.0007, 0.559], ["Ga", 0.6669, 0.1667, 0.5594], ["Ga", 0.833, 0.5002, 0.5588], ["Ga", 0.9993, 0.8333, 0.5592], ["Ga", 0.0003, 0.3333, 0.5594], ["N", 0.0, 0.5, 0.545], ["N", 0.1667, 0.8333, 0.545], ["N", 0.0, 0.0, 0.545], ["N", 0.1667, 0.3333, 0.545], ["N", 0.3333, 0.6667, 0.545], ["N", 0.3333, 0.1667, 0.545], ["N", 0.5, 0.5, 0.545], ["N", 0.6667, 0.8333, 0.545], ["N", 0.5, 0.0, 0.545], ["N", 0.6667, 0.3333, 0.545], ["N", 0.8333, 0.6667, 0.545], ["N", 0.8333, 0.1667, 0.545], ["Ga", 0.0, 0.5, 0.502], ["Ga", 0.1667, 0.8333, 0.502], ["Ga", 0.0, 0.0, 0.502], ["Ga", 0.1667, 0.3333, 0.502], ["Ga", 0.3333, 0.6667, 0.502], ["Ga", 0.3333, 0.1667, 0.502], ["Ga", 0.5, 0.5, 0.502], ["Ga", 0.6667, 0.8333, 0.502], ["Ga", 0.5, 0.0, 0.502], ["Ga", 0.6667, 0.3333, 0.502], ["Ga", 0.8333, 0.6667, 0.502], ["Ga", 0.8333, 0.1667, 0.502], ["N", 0.1667, 0.6667, 0.488], ["N", 0.3333, 1.0, 0.488], ["N", 0.1667, 0.1667, 0.488], ["N", 0.3333, 0.5, 0.488], ["N", 0.5, 0.8333, 0.488], ["N", 0.5, 0.3333, 0.488], ["N", 0.6667, 0.6667, 0.488], ["N", 0.8333, 1.0, 0.488], ["N", 0.6667, 0.1667, 0.488], ["N", 0.8333, 0.5, 0.488], ["N", 0.0, 0.8333, 0.488], ["N", 1.0, 0.3333, 0.488], ["Ga", 0.1667, 0.6667, 0.445], ["Ga", 0.3333, 1.0, 0.445], ["Ga", 0.1667, 0.1667, 0.445], ["Ga", 0.3333, 0.5, 0.445], ["Ga", 0.5, 0.8333, 0.445], ["Ga", 0.5, 0.3333, 0.445], ["Ga", 0.6667, 0.6667, 0.445], ["Ga", 0.8333, 1.0, 0.445], ["Ga", 0.6667, 0.1667, 0.445], ["Ga", 0.8333, 0.5, 0.445], ["Ga", 0.0, 0.8333, 0.445], ["Ga", 1.0, 0.3333, 0.445], ["N", 0.0, 0.5, 0.4309], ["N", 0.1667, 0.8333, 0.4309], ["N", 0.0, 0.0, 0.4309], ["N", 0.1667, 0.3333, 0.4309], ["N", 0.3333, 0.6667, 0.4309], ["N", 0.3333, 0.1667, 0.4309], ["N", 0.5, 0.5, 0.4309], ["N", 0.6667, 0.8333, 0.4309], ["N", 0.5, 0.0, 0.4309], ["N", 0.6667, 0.3333, 0.4309], ["N", 0.8333, 0.6667, 0.4309], ["N", 0.8333, 0.1667, 0.4309], ["Ga", 0.0, 0.5, 0.388], ["Ga", 0.1667, 0.8333, 0.388], ["Ga", 0.0, 0.0, 0.388], ["Ga", 0.1667, 0.3333, 0.388], ["Ga", 0.3333, 0.6667, 0.388], ["Ga", 0.3333, 0.1667, 0.388], ["Ga", 0.5, 0.5, 0.388], ["Ga", 0.6667, 0.8333, 0.388], ["Ga", 0.5, 0.0, 0.388], ["Ga", 0.6667, 0.3333, 0.388], ["Ga", 0.8333, 0.6667, 0.388], ["Ga", 0.8333, 0.1667, 0.388], ["N", 0.1667, 0.6667, 0.3739], ["N", 0.3333, 1.0, 0.3739], ["N", 0.1667, 0.1667, 0.3739], ["N", 0.3333, 0.5, 0.3739], ["N", 0.5, 0.8333, 0.3739], ["N", 0.5, 0.3333, 0.3739], ["N", 0.6667, 0.6667, 0.3739], ["N", 0.8333, 1.0, 0.3739], ["N", 0.6667, 0.1667, 0.3739], ["N", 0.8333, 0.5, 0.3739], ["N", 0.0, 0.8333, 0.3739], ["N", 1.0, 0.3333, 0.3739], ["H", 0.3333, 1.0, 0.3515], ["H", 0.1667, 0.1667, 0.3515], ["H", 0.3333, 0.5, 0.3515], ["H", 0.5, 0.8333, 0.3515], ["H", 0.6667, 0.6667, 0.3515], ["H", 0.6667, 0.1667, 0.3515], ["H", 0.8333, 0.5, 0.3515], ["H", 0.0, 0.8333, 0.3515], ["H", 1.0, 0.3333, 0.3515], ["Ga", 0.0008, 0.4997, 0.0013], ["Ga", 0.168, 0.8331, 0.0009], ["Ga", 0.003, 0.0021, 0.0004], ["Ga", 0.1733, 0.3368, 0.9993], ["Ga", 0.3383, 0.6687, 0.001], ["Ga", 0.3358, 0.1671, 0.0012], ["Ga", 0.5052, 0.5011, 0.0019], ["Ga", 0.6683, 0.8378, 0.0006], ["Ga", 0.503, 0.0044, 0.9984], ["Ga", 0.6703, 0.3343, 0.0005], ["Ga", 0.831, 0.6659, 0.9972], ["Ga", 0.8352, 0.17, 0.9986], ["N", 0.1694, 0.6671, 0.0136], ["N", 0.3357, 0.9996, 0.0142], ["N", 0.1701, 0.1694, 0.014], ["N", 0.3375, 0.5021, 0.0151], ["N", 0.5011, 0.8382, 0.0141], ["N", 0.5027, 0.3327, 0.0146], ["N", 0.6703, 0.6719, 0.0139], ["N", 0.8382, 0.0048, 0.0135], ["N", 0.6691, 0.1674, 0.0143], ["N", 0.8346, 0.5036, 0.014], ["N", 0.9985, 0.8313, 0.0132], ["N", 0.0044, 0.3329, 0.0136], ["Ga", 0.1672, 0.6668, 0.0569], ["Ga", 0.3345, 0.9999, 0.0569], ["Ga", 0.1672, 0.1675, 0.0569], ["Ga", 0.3335, 0.4999, 0.0573], ["Ga", 0.5002, 0.8346, 0.0568], ["Ga", 0.5005, 0.333, 0.0573], ["Ga", 0.6679, 0.6679, 0.0568], ["Ga", 0.8343, 0.0014, 0.0566], ["Ga", 0.6668, 0.1664, 0.0567], ["Ga", 0.8331, 0.501, 0.0567], ["Ga", 0.9989, 0.8323, 0.0564], ["Ga", 0.0005, 0.3324, 0.0566], ["N", 0.0, 0.5, 0.0711], ["N", 0.1667, 0.8333, 0.0711], ["N", 0.0, 0.0, 0.0711], ["N", 0.1667, 0.3333, 0.0711], ["N", 0.3333, 0.6667, 0.0711], ["N", 0.3333, 0.1667, 0.0711], ["N", 0.5, 0.5, 0.0711], ["N", 0.6667, 0.8333, 0.0711], ["N", 0.5, 0.0, 0.0711], ["N", 0.6667, 0.3333, 0.0711], ["N", 0.8333, 0.6667, 0.0711], ["N", 0.8333, 0.1667, 0.0711], ["Ga", 0.0, 0.5, 0.1141], ["Ga", 0.1667, 0.8333, 0.1141], ["Ga", 0.0, 0.0, 0.1141], ["Ga", 0.1667, 0.3333, 0.1141], ["Ga", 0.3333, 0.6667, 0.1141], ["Ga", 0.3333, 0.1667, 0.1141], ["Ga", 0.5, 0.5, 0.1141], ["Ga", 0.6667, 0.8333, 0.1141], ["Ga", 0.5, 0.0, 0.1141], ["Ga", 0.6667, 0.3333, 0.1141], ["Ga", 0.8333, 0.6667, 0.1141], ["Ga", 0.8333, 0.1667, 0.1141], ["N", 0.1667, 0.6667, 0.1281], ["N", 0.3333, 1.0, 0.1281], ["N", 0.1667, 0.1667, 0.1281], ["N", 0.3333, 0.5, 0.1281], ["N", 0.5, 0.8333, 0.1281], ["N", 0.5, 0.3333, 0.1281], ["N", 0.6667, 0.6667, 0.1281], ["N", 0.8333, 1.0, 0.1281], ["N", 0.6667, 0.1667, 0.1281], ["N", 0.8333, 0.5, 0.1281], ["N", 0.0, 0.8333, 0.1281], ["N", 1.0, 0.3333, 0.1281], ["Ga", 0.1667, 0.6667, 0.1711], ["Ga", 0.3333, 1.0, 0.1711], ["Ga", 0.1667, 0.1667, 0.1711], ["Ga", 0.3333, 0.5, 0.1711], ["Ga", 0.5, 0.8333, 0.1711], ["Ga", 0.5, 0.3333, 0.1711], ["Ga", 0.6667, 0.6667, 0.1711], ["Ga", 0.8333, 1.0, 0.1711], ["Ga", 0.6667, 0.1667, 0.1711], ["Ga", 0.8333, 0.5, 0.1711], ["Ga", 0.0, 0.8333, 0.1711], ["Ga", 1.0, 0.3333, 0.1711], ["N", 0.0, 0.5, 0.1851], ["N", 0.1667, 0.8333, 0.1851], ["N", 0.0, 0.0, 0.1851], ["N", 0.1667, 0.3333, 0.1851], ["N", 0.3333, 0.6667, 0.1851], ["N", 0.3333, 0.1667, 0.1851], ["N", 0.5, 0.5, 0.1851], ["N", 0.6667, 0.8333, 0.1851], ["N", 0.5, 0.0, 0.1851], ["N", 0.6667, 0.3333, 0.1851], ["N", 0.8333, 0.6667, 0.1851], ["N", 0.8333, 0.1667, 0.1851], ["Ga", 0.0, 0.5, 0.2281], ["Ga", 0.1667, 0.8333, 0.2281], ["Ga", 0.0, 0.0, 0.2281], ["Ga", 0.1667, 0.3333, 0.2281], ["Ga", 0.3333, 0.6667, 0.2281], ["Ga", 0.3333, 0.1667, 0.2281], ["Ga", 0.5, 0.5, 0.2281], ["Ga", 0.6667, 0.8333, 0.2281], ["Ga", 0.5, 0.0, 0.2281], ["Ga", 0.6667, 0.3333, 0.2281], ["Ga", 0.8333, 0.6667, 0.2281], ["Ga", 0.8333, 0.1667, 0.2281], ["N", 0.1667, 0.6667, 0.2422], ["N", 0.3333, 1.0, 0.2422], ["N", 0.1667, 0.1667, 0.2422], ["N", 0.3333, 0.5, 0.2422], ["N", 0.5, 0.8333, 0.2422], ["N", 0.5, 0.3333, 0.2422], ["N", 0.6667, 0.6667, 0.2422], ["N", 0.8333, 1.0, 0.2422], ["N", 0.6667, 0.1667, 0.2422], ["N", 0.8333, 0.5, 0.2422], ["N", 0.0, 0.8333, 0.2422], ["N", 1.0, 0.3333, 0.2422], ["H", 0.3333, 1.0, 0.2646], ["H", 0.1667, 0.1667, 0.2646], ["H", 0.3333, 0.5, 0.2646], ["H", 0.5, 0.8333, 0.2646], ["H", 0.6667, 0.6667, 0.2646], ["H", 0.6667, 0.1667, 0.2646], ["H", 0.8333, 0.5, 0.2646], ["H", 0.0, 0.8333, 0.2646], ["H", 1.0, 0.3333, 0.2646], ["O", 0.336, 0.1451, 0.9603], ["O", 0.9902, 0.9338, 0.8542], ["Ta", 0.1407, 0.2817, 0.7495], ["O", 0.6525, 0.8568, 0.6533], ["O", 0.2136, 0.7223, 0.8125], ["O", 0.3077, 0.2003, 0.8437], ["O", 0.5196, 0.0315, 0.9572], ["O", 0.8251, 0.4829, 0.9154], ["Zr", 0.5124, 0.2034, 0.9326], ["O", 0.8497, 0.1702, 0.6558], ["O", 0.8034, 0.8003, 0.7123], ["O", 0.3102, 0.0989, 0.9062], ["O", 0.2706, 0.3233, 0.7876], ["Zr", 0.3153, 0.4894, 0.6903], ["O", 0.6923, 0.3933, 0.8571], ["O", 0.1857, 0.6165, 0.7631], ["O", 0.4415, 0.1416, 0.7044], ["O", 0.6866, 0.8581, 0.8639], ["O", 0.6683, 0.8782, 0.9617], ["O", 0.5116, 0.4966, 0.9615], ["O", 0.3511, 0.1129, 0.7842], ["O", 0.8902, 0.0688, 0.8217], ["O", 0.9823, 0.4761, 0.9618], ["Zr", 0.9621, 0.8286, 0.6842], ["Ta", 0.8741, 0.9138, 0.8004], ["O", 0.3252, 0.8856, 0.7544], ["O", 0.5766, 0.6431, 0.9159], ["O", 0.7863, 0.9086, 0.765], ["O", 0.5482, 0.3813, 0.9139], ["O", 0.3566, 0.1469, 0.655], ["Zr", 0.1519, 0.5032, 0.877], ["O", 0.0687, 0.8939, 0.9046], ["O", 0.8377, 0.3573, 0.7051], ["Ta", 0.1888, 0.0671, 0.8719], ["O", 0.3397, 0.8275, 0.6994], ["O", 0.4616, 0.4544, 0.657], ["O", 0.359, 0.6569, 0.9607], ["O", 0.3689, 0.6651, 0.6567], ["O", 0.0486, 0.9422, 0.7911], ["Ta", 0.4825, 0.3167, 0.683], ["O", 0.9456, 0.4678, 0.6552], ["O", 0.0062, 0.3809, 0.9067], ["O", 0.9817, 0.9691, 0.6571], ["O", 0.3152, 0.5169, 0.9019], ["Zr", 0.6817, 0.5504, 0.8382], ["O", 0.8605, 0.2043, 0.8609], ["Zr", 0.6798, 0.2132, 0.8601], ["O", 0.0946, 0.1582, 0.8839], ["Zr", 0.8846, 0.0392, 0.8713], ["O", 0.1038, 0.6512, 0.8777], ["O", 0.737, 0.2189, 0.8168], ["O", 0.5265, 0.8586, 0.9081], ["O", 0.1528, 0.5362, 0.7001], ["O", 0.6414, 0.9453, 0.7106], ["O", 0.277, 0.4535, 0.7358], ["Ta", 0.3215, 0.982, 0.6819], ["O", 0.8027, 0.6541, 0.9568], ["O", 0.0214, 0.238, 0.7172], ["O", 0.1994, 0.9071, 0.8534], ["O", 0.9397, 0.4407, 0.7934], ["Ta", 0.3644, 0.7743, 0.7779], ["O", 0.2186, 0.365, 0.9594], ["O", 0.8426, 0.6604, 0.6572], ["O", 0.0374, 0.0138, 0.9601], ["O", 0.4905, 0.0502, 0.8608], ["O", 0.6444, 0.451, 0.7039], ["Ta", 0.1655, 0.9872, 0.9399], ["O", 0.6538, 0.3514, 0.6554], ["Ta", 0.8129, 0.4825, 0.6834], ["O", 0.3375, 0.3215, 0.7014], ["O", 0.669, 0.3292, 0.9601], ["Ta", 0.9255, 0.2718, 0.8153], ["Ta", 0.3786, 0.2669, 0.8054], ["O", 0.4663, 0.8909, 0.8095], ["Zr", 0.9955, 0.7467, 0.8696], ["O", 0.5606, 0.4174, 0.8063], ["Ta", 0.8677, 0.3545, 0.9335], ["Ta", 0.5305, 0.7115, 0.8806], ["Zr", 0.3558, 0.8638, 0.8464], ["Ta", 0.3703, 0.5172, 0.9416], ["O", 0.3631, 0.696, 0.862], ["O", 0.173, 0.8484, 0.96], ["O", 0.1616, 0.3676, 0.6583], ["Zr", 0.9733, 0.316, 0.6821], ["O", 0.8141, 0.0277, 0.9112], ["O", 0.4682, 0.9674, 0.6562], ["O", 0.7585, 0.7385, 0.8145], ["O", 0.5311, 0.5693, 0.8565], ["O", 0.1617, 0.8611, 0.6565], ["Ta", 0.6608, 0.8155, 0.7316], ["Zr", 0.1521, 0.688, 0.7225], ["O", 0.0034, 0.2497, 0.7793], ["O", 0.1618, 0.9124, 0.7113], ["Ta", 0.51, 0.8299, 0.6775], ["O", 0.8176, 0.1818, 0.958], ["O", 0.5057, 0.6806, 0.7039], ["Zr", 0.1879, 0.9729, 0.7586], ["O", 0.9655, 0.6455, 0.7035], ["O", 0.6745, 0.1868, 0.9107], ["O", 0.9335, 0.6504, 0.8276], ["O", 0.5031, 0.7482, 0.7603], ["Ta", 0.6568, 0.9919, 0.9339], ["O", 0.162, 0.1237, 0.7439], ["Ta", 0.0343, 0.6301, 0.7947], ["O", 0.082, 0.407, 0.8384], ["O", 0.7911, 0.6559, 0.8844], ["O", 0.0394, 0.7355, 0.7612], ["Ta", 0.704, 0.5605, 0.9225]]}, "definitions": "The barrier for holes is the channel's valence edge less the insulator's, and that for electrons is the insulator's conduction edge less the channel's. By our own rule, the glass's valence edge passes over one filled level for every 20 anions, which in oxides usually puts it 0.2 to 0.7 eV under the highest, and with nitrogen can put it further. Its conduction edge passes over up to as many empty levels that are spread over fewer than ten atoms.", "run_times": ["r²SCAN and HSE06 on the channel's crystal (4 atoms): 11 s on 16 vCPUs (Intel Xeon).", "melt, quench and vibrations of the glass with PET-MAD, 6 runs (99 atoms): 1,758 to 2,033 s each on 4 vCPUs (AMD EPYC).", "r²SCAN relaxation of the glass in the DFT code, 6 runs (99 atoms): 160 to 727 s each on 16 vCPUs (AMD EPYC, Intel Xeon).", "levels of the glass in the DFT code, once with HSE06 and twice with dielectric-dependent PBE0, 6 runs (99 atoms): 276 to 419 s each on 16 vCPUs (AMD EPYC, Intel Xeon).", "melt and quench of the insulator on the channel with PET-MAD, 10 runs (276 atoms): 641 to 2,430 s each on 16 vCPUs (AMD EPYC, Intel Xeon).", "r²SCAN relaxation of the stack in the DFT code, 10 runs (366 atoms): 401 to 591 s each on 16 vCPUs (AMD EPYC, Intel Xeon)."]}